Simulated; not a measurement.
{"formula": "Y3AgZn", "space_group": "Cmcm", "property": "electric field gradients and quadrupole couplings", "method": {"name": "r²SCAN", "program": "dft", "known_error": "These runs use the DFT code's usual PAW data, as the ground state did."}, "notes": ["The gradients are for atoms at rest. Vzz is the tensor's principal value of largest size. A coupling is the size of eQVzz/h, for the isotope's tabulated quadrupole moment Q (Stone, IAEA, INDC(NDS)-0833, 2021). A site's number counts its element's sites in the structure's order.", "The remaining notes are on the crystal's structure and ground state.", "r²SCAN can give a metal moments that are too large, or that the real one lacks, and can choose the wrong order."], "caution": "Some of these results are doubtful; see the notes after them.", "values": {"sites": {"Y1": {"Vzz_1e21_V_per_m2": -1.43, "asymmetry": 0.38}, "Y2": {"Vzz_1e21_V_per_m2": 1.38, "asymmetry": 0.01}, "Y3": {"Vzz_1e21_V_per_m2": -1.31, "asymmetry": 0.71}, "Ag": {"Vzz_1e21_V_per_m2": -0.98, "asymmetry": 0.26}, "Zn": {"Vzz_1e21_V_per_m2": -0.64, "asymmetry": 0.54, "isotope": "67Zn", "quadrupole_coupling_size_MHz": 1.88, "highest_NQR_line_MHz": 0.537}}}, "structure": {"cell": {"a": 5.135, "b": 19.48, "c": 5.082}, "sites": [["Y", "4c", 0, 0.0661, 0.25], ["Y", "4c", 0, 0.2492, 0.25], ["Y", "4c", 0, 0.4322, 0.25], ["Ag", "4c", 0, 0.6585, 0.25], ["Zn", "4c", 0, 0.8439, 0.25]], "relaxed_in": "r²SCAN", "starting_structure": "a calculated one from the Alexandria database"}, "ground_state": {"method": "r²SCAN", "program": "dft", "energy_above_hull_meV_per_atom": 26, "magnetic_order": "antiferromagnetic"}, "notes_on_the_results": {"notes": ["At Zn, a coarser mesh of k-points changes the gradient by 7%.", "At Y1, Y2, Y3 and Ag, a coarser mesh of k-points may change the gradient by up to a quarter, or by 0.04 × 10²¹ V/m² where it is small.", "The gradients are those of the magnetic state, whose order, uneven filling of the orbitals or slight distortion can give a site a gradient or an asymmetry that the structure's symmetry forbids. Where it makes a site's atoms differ, the largest is given. Vzz runs from −0.64 to +0.36 at Zn, from −1.43 to −0.75 at Y1, from +0.42 to +1.38 at Y2, from −1.31 to −0.73 at Y3 and from −0.98 to +0.15 at Ag. An NQR line leaves out the hyperfine field of that order, which would split it."]}, "run_times": {"this_property": ["r²SCAN single point with electric field gradients (20 atoms, 400 k-points, spin-polarised): 7.3 min on 16 vCPUs (Intel Xeon).", "r²SCAN single point with electric field gradients on a coarser k-mesh as a check (20 atoms, 192 k-points, spin-polarised): 4.6 min on 16 vCPUs (Intel Xeon).", "Together these used 3.2 vCPU-hours."]}}